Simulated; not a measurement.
{"formula": "HfPd2Zn", "space_group": "I4/mmm", "property": "electric field gradients and quadrupole couplings", "method": {"name": "r²SCAN", "program": "our DFT code", "known_error": "In our tests on 74 crystals, 83 quadrupole couplings of various elements lay typically 10% from the measured ones, and within 25% four times in five, though small ones can be far off."}, "notes": ["The gradients are for atoms at rest. Vzz is the tensor's principal value of largest size. A coupling is the size of eQVzz/h, for the isotope's tabulated quadrupole moment Q (Stone, IAEA, INDC(NDS)-0833, 2021).", "Spin–orbit coupling is left out, which can move the gradients at and beside Hf. In our tests it moved some heavy elements' by next to nothing, and Bi's in Bi₂Se₃ by over half.", "The gradient at Pd is what is left of large parts that cancel. In our repeats of gradients over 0.3 × 10²¹ V/m² that passed our other checks, our DFT code's and VASP's sizes differed by over a quarter at 3 of 36 sites of Pd and 12 of 55 of Pt."], "caution": "Some of these results are doubtful; see the notes after them.", "values": {"sites": {"Hf": {"Vzz_1e21_V_per_m2": -0.21, "asymmetry": 0.0, "isotope": "177Hf", "quadrupole_coupling_size_MHz": 16.7, "highest_NQR_line_MHz": 3.58}, "Pd": {"Vzz_1e21_V_per_m2": -4.37, "asymmetry": 0.0, "isotope": "105Pd", "quadrupole_coupling_size_MHz": 69.7, "highest_NQR_line_MHz": 20.9}, "Zn": {"Vzz_1e21_V_per_m2": -0.67, "asymmetry": 0.0, "Vzz_axis": "along c", "isotope": "67Zn", "quadrupole_coupling_size_MHz": 1.98, "highest_NQR_line_MHz": 0.593}}}, "structure": {"cell": {"a": 4.044, "c": 7.711}, "sites": [["Hf", "2a", 0, 0, 0], ["Pd", "4d", 0, 0.5, 0.25], ["Zn", "2b", 0, 0, 0.5]], "relaxed_in": "r²SCAN", "starting_structure": "a calculated one from the Open Quantum Materials Database"}, "ground_state": {"method": "r²SCAN", "program": "our DFT code", "energy_above_hull_meV_per_atom": 0, "magnetic_order": "none"}, "notes_on_the_results": {"notes": ["At Hf and Pd, a coarser mesh of k-points may change the gradient by up to a quarter, or by 0.04 × 10²¹ V/m² where it is small."]}, "run_times": {"this_property": ["Our DFT code, r²SCAN single point with electric field gradients (4 atoms, 16,000 k-points): 21 s on 16 vCPUs (AMD EPYC).", "Our DFT code, r²SCAN single point with electric field gradients (4 atoms, 6,400 k-points): 37 s on 4 vCPUs (AMD EPYC).", "Together these used 8.1 vCPU-minutes."]}}